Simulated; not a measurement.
{"material": "amorphous Hf₄₀La₃₆Zr₂₄ oxynitride with 25% N", "nominal_atomic_percent": {"Hf": 15.28, "La": 13.75, "N": 15.45, "O": 46.35, "Zr": 9.17}, "how_its_cells_were_made": "The learned potential PET-MAD-S 1.6 cooled 6 melts of about 100 atoms (starting temperature 4400 to 4500 K) at 98 to 290 K/ps, with its pressure corrected to DFT's, to 45% of their starting temperature, and then to 300 K in a few ps. VASP, in r²SCAN+rVV10 without spin, then relaxed each glass's atoms and volume at 0 K. Springs kept the hot anions from pairing. So fast a quench leaves more disorder than a real glass has, and the composition may really crystallise or unmix.", "cell": "Number 3 of 6. One cell's values scatter about the glass's.", "atoms_in_the_cell": {"Hf": 15, "La": 14, "N": 16, "O": 47, "Zr": 10}, "structure": {"method": "A learned potential's quench, last relaxed in r²SCAN+rVV10 by our DFT code.", "cubic_cell_side_angstrom": 11.409, "positions_angstrom": {"Hf": [[0.64, 3.39, 2.88], [9.76, 7.91, 4.38], [6.43, 3.29, 0.7], [8.83, 9.75, 10.44], [1.39, 9.06, 5.14], [10.74, 10.01, 2.03], [2.03, 0.25, 3.41], [7.23, 9.14, 2.26], [9.76, 9.22, 7.4], [5.54, 11.28, 0.89], [0.33, 6.39, 6.82], [5.42, 4.41, 6.14], [10.67, 3.28, 8.01], [4.4, 2.01, 9.02], [3.1, 5.65, 4.32]], "La": [[5.79, 7.85, 10.95], [6.53, 7.82, 6.39], [0.86, 0.18, 9.2], [4.64, 9.87, 4.16], [8.72, 6.2, 8.65], [4.41, 10.37, 8.21], [8.79, 4.03, 4.59], [2.2, 2.24, 6.09], [8.88, 5.79, 0.9], [9.0, 1.44, 1.8], [4.83, 2.22, 3.44], [0.4, 7.51, 10.18], [2.65, 9.69, 0.53], [7.32, 0.65, 6.05]], "N": [[10.42, 3.41, 1.62], [3.68, 0.36, 1.92], [1.9, 6.93, 5.45], [4.29, 3.95, 7.93], [4.16, 5.7, 10.45], [1.85, 6.59, 8.23], [6.49, 1.56, 1.56], [0.47, 8.78, 0.87], [11.33, 0.35, 2.99], [7.1, 9.84, 0.2], [9.08, 9.26, 3.01], [8.85, 1.64, 4.36], [11.14, 8.4, 6.03], [7.2, 4.45, 2.24], [4.5, 0.63, 10.63], [3.74, 3.92, 5.02]], "O": [[2.53, 7.04, 1.11], [2.47, 9.68, 9.58], [8.7, 7.78, 6.1], [1.51, 0.43, 11.41], [2.41, 9.62, 3.36], [6.37, 10.78, 3.0], [8.09, 8.75, 8.54], [3.06, 9.27, 6.4], [5.97, 3.1, 10.01], [5.89, 10.13, 6.23], [4.54, 6.44, 5.74], [4.36, 3.42, 1.14], [4.3, 5.82, 2.67], [8.45, 0.08, 9.41], [6.08, 1.15, 8.14], [9.31, 7.75, 10.78], [11.34, 1.61, 7.07], [11.18, 6.0, 0.76], [6.58, 5.57, 7.6], [1.18, 11.18, 5.3], [2.23, 2.25, 3.4], [7.03, 7.2, 1.51], [1.17, 4.05, 7.52], [10.17, 4.98, 6.76], [6.34, 2.8, 5.44], [2.84, 2.86, 10.03], [10.27, 4.79, 9.71], [10.61, 7.33, 8.21], [11.28, 2.38, 9.76], [7.13, 5.75, 10.45], [1.5, 5.22, 3.06], [3.74, 0.6, 4.75], [9.69, 6.16, 3.48], [3.04, 0.93, 7.93], [4.84, 9.17, 1.24], [6.85, 5.47, 4.92], [1.53, 5.15, 10.64], [9.46, 10.89, 6.26], [11.33, 2.93, 4.71], [0.14, 8.43, 3.5], [10.68, 9.84, 9.11], [6.33, 8.09, 3.87], [9.76, 10.85, 0.53], [8.68, 2.75, 7.91], [4.9, 8.01, 8.32], [1.69, 3.37, 1.01], [8.23, 2.75, 11.16]], "Zr": [[7.72, 1.84, 9.38], [2.97, 1.7, 0.42], [3.12, 5.11, 0.69], [5.63, 4.96, 9.29], [2.5, 4.68, 8.93], [0.76, 7.11, 2.05], [6.25, 6.06, 3.08], [10.6, 0.89, 5.04], [3.3, 7.4, 7.11], [11.36, 3.82, 11.22]]}}, "density": {"method": "The volume that VASP's r²SCAN+rVV10 gave after the learned potential's quench.", "known_error": "It was 4% from the measured density (root mean square) in 45 oxide glasses and dense films.", "g_per_cm3": 7.28}, "thermal_conductivity": {"method": "Calculated by the harmonic theory of Allen and Feldman, in r²SCAN+rVV10 without spin, by our plane-wave PAW DFT code. That relaxed the cell's atoms again at its volume, to 0.003 eV/Å, and found its force constants by perturbation theory, at 500 eV and Γ. They were interpolated to 4×4×4 wavevectors, with the long-ranged forces of the Born charges. A mode's diffusivity sums its couplings to the others by the heat flux, and we gave that sum's delta function a Gaussian's standard deviation of 0.96 meV, which is four spacings of the lower half of the modes. The modes have Bose–Einstein statistics, and the structure is frozen at every temperature. Anharmonicity, the long free paths of sound waves, any electrons' heat and a film's interfaces are left out.", "known_error": "It usually reads low, and it failed its check on films. For about 55 bulk oxide glasses at room temperature, it gave a median 0.8 of the measured value, and 0.65 to 1.1 for eight in ten. About a quarter of those were measured as diffusivities, which we multiplied by our own heat capacities. For 19 oxide and nitride films the median was 0.8 too, but that range was 0.5 to 1.6, and it predicted the changes between one laboratory's films no better than assuming none. In–Zn and In–Ga–Zn oxides read 0.45 to 0.75, and no oxide of Hf or Zr could be checked. Other temperatures are nearly unchecked, and the cold values can be much lower still, as Si₃N₄'s was at 100 K.", "at_300_k_w_per_m_k": 0.748, "along_x_y_and_z_at_300_k_w_per_m_k": [0.801, 0.734, 0.711], "by_temperature_w_per_m_k": {"100 K": 0.399, "150 K": 0.534, "200 K": 0.632, "250 K": 0.701, "300 K": 0.748, "400 K": 0.807, "500 K": 0.838, "600 K": 0.857}}, "dielectric_response": {"method": "Perturbation theory in r²SCAN+rVV10 by our DFT code, on a shifted 2×2×2 mesh, with the ions' part from the harmonic modes at Γ. One soft mode can dominate that part in a cell.", "known_error": "These weren't themselves checked against measurements. In 356 oxide cells both constants were a median 2% above those of a method in VASP, whose static constant erred by about 25% against measured oxides. That one was 1.6 to 1.8 times too high for five of nine films with much La or Zr, and only 0.4 to 0.6 of the four highest measured constants, those of Nb₂O₅, SrTa₂O₆, LaLuO₃ and a bismuth borate.", "electronic_dielectric_constant": 5.06, "static_dielectric_constant": 25.8, "mean_born_charges_e": {"Hf": 4.65, "La": 4.26, "N": -3.21, "O": -2.66, "Zr": 4.71}}, "notes_on_the_results": {"remarks": ["1 of the 6 melts showed Bragg peaks at first, and ended amorphous only when cooled again, faster."]}, "run_times": ["r²SCAN+rVV10 relaxation, perturbation theory with a field and Allen–Feldman sums in our DFT code (102 atoms): 713 s on 16 vCPUs (AMD EPYC)."]}